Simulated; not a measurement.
{"formula": "MgV4S8", "space_group": "R-3m", "property": "magnetic ground state among collinear orders", "method": {"name": "r²SCAN", "program": "dft", "known_error": "On metals of V to Ni other than oxides and halides in our tests, it told rightly whether a magnet has a net moment or is an antiferromagnet in 82 of 96, made strong magnets' net moments 14% too large on average, and gave moments to 13 of 22 that have no magnetic order. Its competing phases and elements may have used any of our builds. Put on one zero, their energies agreed within 0.13 meV per atom in nine of ten, but about one magnetic run in fifty ended in another state."}, "notes": ["The moments are spins alone, and a site's is that within a sphere whose radius is about 0.4 of its atom's shortest bond.", "A label such as V1 counts that element's sites, in the structure's order.", "Plain r²SCAN's moments in the antiferromagnetic metals that we tested were about right where the measured ones are large, but 1 to 2 μB too high where those are about 2 μB or less. Plain r²SCAN also gives moments, small or large, to many metals that have no magnetic order."], "caution": "Some of these results are doubtful; see the notes after them.", "structure": {"cell": {"a": 6.683, "c": 18.714}, "sites": [["Mg", "3a", 0, 0, 0], ["V", "3b", 0, 0, 0.5], ["V", "9d", 0.5, 0, 0.5], ["S", "6c", 0, 0, 0.2408], ["S", "18h", 0.1669, 0.8331, 0.5766]], "relaxed_in": "r²SCAN", "starting_structure": "a calculated one from the Materials Project"}, "values": {"magnetic_order": "antiferromagnetic", "kind_of_order_is_decided_in_this_method": false, "net_moment_μB_per_formula_unit": 0.0, "site_moments_μB": {"V1": [1.51, -1.51], "V2": [1.26, -1.26, 1.23, -1.23], "S1": [0.12, -0.12], "S2": [0.04, -0.04]}, "list_of_orders": [{"order": "the ground state's order (spins opposed in all of the V1–V2 pairs at 3.38 Å, none of the V2–V2 pairs at 3.38 Å and none of the V1–V2 pairs at 6.44 Å)", "energy_meV_per_magnetic_atom": -2.7}, {"order": "spins opposed in all of the V1–V2 pairs at 3.38 Å, none of the V2–V2 pairs at 3.38 Å and all of the V1–V2 pairs at 6.44 Å", "energy_meV_per_magnetic_atom": -0.7}, {"order": "parallel spins", "energy_meV_per_magnetic_atom": 0}]}, "ground_state": {"method": "r²SCAN", "program": "dft", "energy_above_hull_meV_per_atom": 54}, "notes_on_the_results": {"notes": ["By their coarse meshes of k-points, the list's energies can be several meV off.", "Another structure of this formula, one from the Materials Project in space group F-43m, lies 43 meV per atom below the crystal.", "The magnetic order is undecided, since the lowest states are too close to rank with confidence. One of them has a net moment of 2.1 μB per formula unit, and the values are for another. Spins are opposed in all of the V1–V2 pairs at 3.34 Å and in none of the V2–V2 pairs at 3.34 Å.", "This is the lowest state found from 11 collinear starts. The list's distances and energies, per V, are from rougher runs with fewer k-points, on the structure relaxed from parallel spins. With the two compared states relaxed and with the full k-points, this state lies 13.4 meV per V below parallel spins. The list leaves out further states, from +1.4 up.", "This order ends lower than in the list, after a relaxation that strains the crystal by up to 1.6%.", "The V ions lie on a symmetry axis and, by a rough count from the net moment, may have their d level partly filled, and no run started from a Jahn–Teller distortion that alternates from ion to ion. So r²SCAN could have missed a gap that needs such a distortion, or an order of the orbitals or charges.", "The ground state's bands, in r²SCAN, touch or overlap only slightly, and that functional can close a real gap.", "The search for the ground state has two passes, and its times and messages cover both. That descent is used where it ends clearly lower. The competing phases had no such descent, so a magnetic one may have a lower state too, which would raise the crystal against it. Other runs, those with parallel spins too, may have ended in higher fillings of the orbitals with no warning, so the differences between the magnetic orders can be off either way.", "The filling of the orbitals can lower the symmetry, and so split sites and k-points that would be equivalent. The space group, polarity and names of k-points here are those of the structure with any slight distortion averaged out."]}}